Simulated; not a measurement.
{"material": "amorphous Si₅₉B₄₁ oxynitride with 25% N", "family": "silicate glasses and oxynitrides", "design": {"base": "Si", "second": "B", "second_percent": 41, "third": null, "third_percent": 0, "fourth": null, "fourth_percent": 0, "nitrogen": 25}, "nominal_atomic_percent": {"B": 15.8, "N": 15.37, "O": 46.1, "Si": 22.73}, "method": "One cell of this glass, which learned potentials quenched from the melt and DFT then relaxed. One cell's values scatter about the glass's. Springs kept the hot anions from pairing. So fast a quench leaves more disorder than a real glass has, and the composition may really crystallise or unmix. VASP then calculated the cells in r²SCAN+rVV10 at one k-point, without spin. A cell counts as relaxed if no force is over 0.15 eV/Å. A learned potential proposes how the ions follow a strain or a field, and directions in which it slides are pinned. That can leave one cell's modulus a fifth too high. The moduli are Voigt's averages, an upper bound. Neighbours are counted within 1.32 times the cation's usual distance to its three nearest anions, and their means are over the cations. The mean bond length averages each kind of bond's median. The formation energy is from the elements' crystals and molecules, whose runs had their own cutoff and k-meshes, with no correction. The electrons' responses are plain r²SCAN's. The spectrum is of independent electrons on a finer mesh, with the empty bands raised by HSE06's shift. Tauc's line is fitted where α is 30,000 to 200,000 per cm, and no gap is given where it ends well below the cells' lowest transitions. The index is at 633 nm, from ε∞ in a finite field, with that spectrum's dispersion.", "check_against_measurements": {"summary": "Against measurements on dense films and bulk glasses of oxides and oxynitrides, this method's mean error, and its root-mean-square error in a change, were: density 1% low and 5% (45 cases); Young's modulus 18% low and 21% (29 cases); index 1% high and 3% (34 cases); dielectric constant κ 3% low and 37% (76 cases); Tauc gap 13% low and 23% (31 cases, and 1 with no value). Over amorphous materials of all sorts, they were 1% high and 2% for 50 bond lengths, and 1% high and 13% for 53 coordination numbers. No formation energy or thermal conductivity was compared.", "properties": {"density": {"bar": "met", "least_change_taken_as_resolved": "12%"}, "Young's modulus": {"bar": "missed, with an error in a change of 21% (23% among films), against a bar of 11% and 64% for predicting no change", "least_change_taken_as_resolved": "26%"}, "refractive index": {"bar": "missed, with an error in a change of 4.1% among films, against a bar of 3.5% and 19% for predicting no change", "least_change_taken_as_resolved": "7%"}, "dielectric constant κ": {"bar": "missed, with an error in a change of 37% (45% among films), against a bar of 15% and 90% for predicting no change", "least_change_taken_as_resolved": "57%"}, "Tauc gap": {"bar": "missed, with an error in a change of 23%, against a bar of 9% and 39% for predicting no change", "least_change_taken_as_resolved": "26%"}, "mean bond length": {"bar": "missed, with an error in a change of 2.7% among films, against a bar of 2% and 22% for predicting no change", "least_change_taken_as_resolved": "4%"}, "mean coordination number": {"bar": "missed, with an error in a change of 13% (15% among films), against a bar of 10% and 69% for predicting no change", "least_change_taken_as_resolved": "17%"}}}, "caution": "Some of these results are doubtful; see the notes after them.", "atoms_in_the_cell": {"B": 16, "N": 16, "O": 46, "Si": 23}, "density_g_per_cm3": 2.289, "youngs_modulus_gpa": 76.043, "mean_coordination": 3.564, "mean_bond_length_angstrom": 1.569, "formation_energy_ev_per_atom": -2.258, "static_dielectric_constant": 4.394, "refractive_index": 1.595, "tauc_gap_ev": 5.456, "bulk_modulus_gpa": 53.123, "shear_modulus_gpa": 30.142, "electronic_dielectric_constant": 2.503, "hse06_gap_between_levels_at_gamma_ev": 4.13, "failures": [], "structure_from_the_learned_potential": {"cubic_cell_side_angstrom": 10.886, "positions_angstrom": {"B": [[9.608, 3.644, 4.339], [9.964, 9.467, 4.425], [2.287, 2.998, 0.432], [9.415, 5.211, 9.872], [5.189, 9.056, 9.945], [3.001, 4.53, 10.477], [10.605, 10.513, 2.244], [10.655, 10.357, 10.48], [9.405, 5.714, 5.579], [4.338, 6.786, 6.374], [7.714, 2.526, 2.913], [0.117, 5.892, 3.644], [6.578, 9.793, 0.938], [3.83, 6.982, 10.157], [7.314, 4.291, 6.547], [7.705, 0.894, 1.106]], "N": [[1.778, 4.375, 0.384], [4.0, 5.556, 10.27], [6.782, 0.021, 1.825], [6.357, 2.254, 3.331], [9.335, 9.583, 5.528], [10.642, 9.345, 3.191], [5.277, 6.893, 2.413], [1.61, 2.469, 4.006], [4.933, 7.812, 10.582], [1.181, 6.983, 4.008], [6.04, 3.398, 10.05], [3.33, 3.113, 10.338], [8.023, 5.496, 5.94], [2.623, 7.691, 9.714], [10.162, 5.048, 4.501], [6.752, 3.207, 5.94]], "O": [[10.814, 3.347, 1.888], [8.198, 10.474, 8.037], [8.535, 3.423, 3.559], [4.706, 1.088, 9.314], [8.155, 2.068, 8.625], [10.322, 5.484, 10.839], [10.181, 0.347, 9.553], [4.221, 0.521, 3.18], [5.96, 9.961, 10.614], [1.829, 8.957, 7.14], [5.592, 6.534, 6.707], [7.555, 8.153, 6.98], [6.653, 5.963, 0.231], [2.566, 0.299, 8.086], [7.244, 4.469, 7.928], [2.507, 4.899, 5.311], [5.496, 4.738, 4.009], [3.329, 6.862, 7.226], [3.343, 10.605, 5.639], [0.89, 6.662, 8.082], [7.009, 8.531, 1.289], [4.911, 1.654, 0.994], [0.12, 5.812, 2.294], [4.029, 6.99, 4.911], [2.954, 10.259, 10.608], [1.774, 2.736, 6.408], [1.999, 1.972, 1.273], [0.826, 0.405, 5.982], [4.18, 2.792, 4.982], [9.872, 8.532, 8.025], [9.346, 6.0, 8.758], [0.617, 9.378, 10.08], [10.302, 10.382, 0.934], [3.175, 5.446, 2.917], [8.214, 1.996, 1.732], [1.69, 8.387, 1.405], [5.09, 4.328, 1.437], [7.981, 0.595, 10.696], [10.06, 6.713, 6.23], [5.007, 9.227, 4.038], [8.617, 4.14, 10.08], [4.573, 9.461, 8.78], [2.444, 9.366, 3.599], [6.765, 7.449, 4.597], [0.062, 0.833, 2.757], [10.108, 2.602, 5.144]], "Si": [[0.919, 2.191, 2.481], [7.085, 6.892, 6.097], [2.095, 10.51, 6.695], [4.783, 5.262, 2.684], [10.224, 6.972, 7.823], [2.667, 3.272, 5.135], [6.024, 7.301, 0.921], [1.254, 8.441, 3.004], [2.621, 6.115, 4.285], [5.522, 4.819, 10.819], [2.003, 8.906, 10.761], [3.717, 10.207, 4.119], [5.37, 7.692, 3.896], [5.757, 3.218, 4.667], [0.699, 1.956, 5.427], [8.751, 9.267, 7.082], [4.8, 2.262, 10.397], [3.66, 10.765, 9.189], [2.157, 7.632, 8.05], [8.61, 0.645, 9.2], [5.523, 1.094, 2.378], [7.496, 3.456, 9.12], [0.289, 4.743, 1.094]]}}, "structure_relaxed_by_dft": {"cubic_cell_side_angstrom": 10.887, "positions_angstrom": {"B": [[9.611, 3.645, 4.343], [9.959, 9.462, 4.437], [2.295, 2.995, 0.435], [9.424, 5.23, 9.877], [5.17, 9.055, 9.945], [2.995, 4.529, 10.471], [10.61, 10.511, 2.25], [10.661, 10.36, 10.479], [9.397, 5.713, 5.571], [4.346, 6.777, 6.378], [7.717, 2.53, 2.903], [0.124, 5.89, 3.664], [6.579, 9.798, 0.915], [3.825, 6.978, 10.158], [7.309, 4.27, 6.543], [7.707, 0.873, 1.113]], "N": [[1.782, 4.375, 0.394], [3.993, 5.555, 10.252], [6.764, 0.015, 1.821], [6.355, 2.257, 3.313], [9.31, 9.604, 5.531], [10.634, 9.338, 3.194], [5.312, 6.9, 2.419], [1.607, 2.469, 4.015], [4.914, 7.82, 10.601], [1.189, 6.989, 4.021], [6.041, 3.4, 10.049], [3.332, 3.115, 10.332], [8.019, 5.486, 5.929], [2.613, 7.683, 9.715], [10.167, 5.045, 4.51], [6.728, 3.206, 5.945]], "O": [[10.825, 3.352, 1.892], [8.192, 10.472, 8.048], [8.546, 3.406, 3.56], [4.702, 1.083, 9.301], [8.154, 2.065, 8.665], [10.327, 5.502, 10.852], [10.186, 0.351, 9.549], [4.208, 0.526, 3.168], [5.944, 9.967, 10.601], [1.825, 8.959, 7.144], [5.597, 6.511, 6.715], [7.553, 8.149, 7.016], [6.645, 5.959, 0.218], [2.551, 0.304, 8.09], [7.276, 4.465, 7.927], [2.532, 4.898, 5.313], [5.505, 4.741, 4.013], [3.33, 6.862, 7.219], [3.332, 10.608, 5.637], [0.89, 6.651, 8.052], [7.042, 8.533, 1.235], [4.901, 1.646, 0.976], [0.119, 5.819, 2.31], [4.044, 6.997, 4.913], [2.947, 10.262, 10.607], [1.78, 2.735, 6.416], [2.002, 1.968, 1.275], [0.812, 0.407, 5.993], [4.182, 2.791, 4.967], [9.884, 8.544, 8.018], [9.355, 6.022, 8.763], [0.613, 9.374, 10.073], [10.323, 10.391, 0.935], [3.185, 5.472, 2.917], [8.216, 1.984, 1.722], [1.69, 8.395, 1.406], [5.072, 4.336, 1.437], [7.992, 0.535, 10.709], [10.035, 6.735, 6.217], [5.007, 9.235, 4.032], [8.626, 4.154, 10.087], [4.553, 9.452, 8.769], [2.446, 9.366, 3.596], [6.775, 7.473, 4.634], [0.069, 0.829, 2.77], [10.11, 2.608, 5.17]], "Si": [[0.922, 2.189, 2.484], [7.094, 6.886, 6.127], [2.085, 10.513, 6.698], [4.795, 5.273, 2.69], [10.227, 6.983, 7.808], [2.674, 3.27, 5.136], [6.037, 7.307, 0.911], [1.249, 8.442, 3.006], [2.628, 6.123, 4.294], [5.507, 4.818, 10.815], [1.999, 8.904, 10.758], [3.714, 10.214, 4.116], [5.398, 7.707, 3.901], [5.763, 3.21, 4.661], [0.697, 1.958, 5.435], [8.747, 9.271, 7.086], [4.798, 2.26, 10.38], [3.652, 10.764, 9.185], [2.156, 7.626, 8.048], [8.608, 0.632, 9.214], [5.515, 1.097, 2.365], [7.502, 3.465, 9.134], [0.296, 4.758, 1.105]]}}, "notes_on_the_results": {"known_limit": "Over the 6 cells of amorphous Si₅₉B₄₁ oxynitride with 25% N, 5 of the 95 B atoms have only two neighbours. The learned potential's fast quench often leaves such atoms, so boron's coordination here, and the properties that depend on it, needn't be a real glass's."}, "run_times": ["melt and quench on the learned potential PET-MAD-S 1.6 (with VASP's single points, to correct its pressure), 6 runs (99 to 101 atoms): 5,988 to 7,618 s each on 4 vCPUs (AMD EPYC).", "r²SCAN+rVV10 relaxation in VASP, 6 runs (99 to 101 atoms): 226 to 662 s each on 16 vCPUs (AMD EPYC, Intel Xeon).", "r²SCAN response to a field in VASP, 4 runs (99 to 101 atoms): 900 to 1,490 s each on 16 vCPUs (AMD EPYC, Intel Xeon).", "r²SCAN+rVV10 force constants in VASP, 4 runs (99 to 101 atoms): 428 to 605 s each on 16 vCPUs (AMD EPYC).", "r²SCAN+rVV10 elastic constants in VASP, 6 runs (99 to 101 atoms): 722 to 1,434 s each on 16 vCPUs (AMD EPYC, Intel Xeon).", "HSE06 levels in VASP, 4 runs (99 to 101 atoms): 100 to 128 s each on 16 vCPUs (AMD EPYC).", "r²SCAN optical spectrum in VASP, 4 runs (99 to 101 atoms): 580 to 818 s each on 16 vCPUs (AMD EPYC).", "r²SCAN response to a field in VASP (again, by damped steps, as the Born charges had missed their sum rule), 2 runs (99 to 101 atoms): 1,907 to 2,014 s each on 16 vCPUs (AMD EPYC)."]}